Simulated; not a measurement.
{"formula": "W2CuAl5", "space_group": "P4/mmm", "property": "optical response and colour of a metal", "method": {"name": "r²SCAN", "program": "dft", "known_error": "In our tests on 21 metals, its reflectance near 633 nm missed the measured one by 4 percentage points in the median, but by 19 to 28 in copper, TiN and AuAl₂, and in an earlier test by 38 in VN."}, "notes": ["The spectrum is that of independent particles, without local fields or spin–orbit coupling. The free electrons' damping isn't calculated, but taken as 0.1 eV. The transitions between bands are smeared by 0.1 eV, and their lifetimes, which would smooth peaks and dips, are left out.", "A reflectance is a flat surface's at normal incidence, and the colour is that of its mirror reflection in daylight. They and ε are means over polarisations. The film is free-standing and has that mean ε, and the sunlight is AM1.5G. The sphere is far smaller than the wavelength, and a value for a range is a mean over photon energy.", "The lowest plasmon is taken as the first energy at which ε₁ rises through zero with an ε₂ under 2, or under 5 if that zero is sharp. The strongest peak of energy loss can lie far higher. Over 8 eV ε₁ often grazes zero, so the plasmon can be many eV wide, and another zero could have counted. Its energy hasn't been tested against measurement."], "structure": {"cell": {"a": 3.761, "c": 8.186}, "sites": [["W", "1a", 0, 0, 0], ["W", "1d", 0.5, 0.5, 0.5], ["Cu", "1b", 0, 0, 0.5], ["Al", "1c", 0.5, 0.5, 0], ["Al", "4i", 0, 0.5, 0.2611]], "relaxed_in": "r²SCAN", "starting_structure": "a calculated one from the Materials Project"}, "values": {"unscreened_plasma_energy_of_free_electrons_eV": 2.08, "least_unscreened_plasma_energy_over_polarisations_eV": 1.82, "polarisation_of_plasmon_and_onset": "along c", "lowest_plasmon_eV": 18.87, "interband_onset_eV": null, "reflectance_percent": {"450 nm": 54, "550 nm": 49, "633 nm": 49, "650 nm": 49}, "permittivity_at_633_nm": {"ε1": 20, "ε2": 19}, "interband_ε2": {"0.5 eV": 2.5, "0.75 eV": 4.7, "1 eV": 11, "1.25 eV": 11, "1.5 eV": 13, "2 eV": 19, "3 eV": 26, "5 eV": 18}, "colour_CIELAB": {"L*": 76, "a*": 1, "b*": -5, "C*": 5}, "sunlight_absorbed_by_an_opaque_piece_percent": 52, "daylight_through_a_10_nm_film_percent": 20, "width_of_hyperbolic_range_eV": 0.0, "absorption_of_a_small_sphere_in_water_um2_per_um3": {"400 to 700 nm": 6.1, "700 to 1350 nm": 2.0}, "mean_interband_ε2_from_800_to_2500_nm": 8.7}, "ground_state": {"method": "r²SCAN", "program": "dft", "energy_above_hull_meV_per_atom": 30, "magnetic_order": "none"}, "notes_on_the_results": {"notes": ["The free electrons' plasma energy is 2.08 eV (1.8 across c and 2.5 along c). The plasmon is given for light polarised along c, where the crystal conducts best. That polarisation's ε₁ first rises through zero at 0.45 eV, but with an ε₂ of 8.0 that is too damped to count as a plasmon. The lowest zero that is sharp, or has little loss, is the plasmon at 18.87 eV.", "Up to 8 eV, the mean ε₂ of the transitions between bands has a local peak of 27 at 2.8 eV. For light polarised along c, the ε₂ of the transitions between bands is already over 1 at 0.3 eV, the lowest energy that is looked at, so no onset is given. A clear window, in which it stays under 1 just above the plasmon, is looked for only where the plasmon lies under 5 eV.", "At 633 nm, depending on the polarisation, it reflects 46% across c and 55% along c, a contrast of 9 points.", "The absorption of a small sphere of it in water has no strong, clear peak between 0.5 and 5 eV, but rises to 30 μm² per μm³ by 5 eV. The sphere's plasmon needs ε₁ near −3.5 and a small ε₂.", "From 3.81 eV to 4.31 eV, ε₁ is negative for one polarisation and positive for another, and that is the widest of several such stretches. But to count as hyperbolic it has to be larger in size than ε₂ in both, and no such range is 0.05 eV wide. Within that stretch it comes nearest at 4.00 eV, where ε is 4.2 + 18i across c and −5.4 + 20i along c."]}, "run_times": {"this_property": ["r²SCAN single point with independent-particle optics (8 atoms, 512 k-points, 78 bands, k·p interpolation between the k-points): 60 s on 4 vCPUs (Intel Xeon)."]}}